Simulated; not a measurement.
{"formula": "LiPm2FeO6", "space_group": "R-3", "property": "magnetic ground state among collinear orders", "method": {"name": "r²SCAN+U (U = 2.5 eV on Fe)", "program": "our DFT code", "known_error": "On oxides and halides with a U in our tests, it told rightly whether a magnet has a net moment or is an antiferromagnet in 158 of 184, missed measured ordered moments by 0.3 μB on average, and gave an order to 10 of 11 that really have none. Its competing phases and elements may have used any of our builds. Put on one zero, their energies agreed within 0.13 meV per atom in nine of ten, but about one magnetic run in fifty ended in another state."}, "notes": ["The moments are spins alone, and a site's is that within a sphere whose radius is about 0.4 of its atom's shortest bond.", "Pm is calculated as trivalent, with its 4f electrons held in the core, so their moment and levels are left out. Its PAW file is pslibrary's, regenerated with an added f projector that was set by agreement with VASP.", "In our tests on oxides, the gap in r²SCAN with a U missed measured ones by 0.5 eV on average, and was about as often too wide as too narrow."], "caution": "Some of these results are doubtful; see the notes after them.", "structure": {"cell": {"a": 5.421, "c": 12.729}, "sites": [["Li", "3a", 0, 0, 0], ["Pm", "6c", 0, 0, 0.2501], ["Fe", "3b", 0, 0, 0.5], ["O", "18f", 0.0188, 0.443, 0.2486]], "relaxed_in": "r²SCAN+U (U = 2.5 eV on Fe)", "starting_structure": "a guess, made by putting other elements into another crystal's structure, and relaxing or resizing it with learned potentials"}, "values": {"magnetic_order_without_4f_moments": "antiferromagnetic", "kind_of_order_is_decided_in_this_method": true, "net_moment_without_4f_moments_μB_per_formula_unit": 0.0, "site_moments_without_4f_moments_μB": {"Fe": [2.66, -2.66]}, "list_of_orders": [{"order": "the ground state's order (spins opposed in 2/3 of the Fe–Fe pairs at 5.27 Å)", "energy_meV_per_magnetic_atom": -8.2}, {"order": "spins opposed in all of the Fe–Fe pairs at 5.27 Å", "energy_meV_per_magnetic_atom": -8.0}, {"order": "spins opposed in 1/3 of the Fe–Fe pairs at 5.27 Å", "energy_meV_per_magnetic_atom": -5.4}, {"order": "parallel spins", "energy_meV_per_magnetic_atom": 0}]}, "ground_state": {"method": "r²SCAN+U", "program": "our DFT code", "energy_above_hull_meV_per_atom": 0}, "notes_on_the_results": {"notes": ["By their coarse meshes of k-points, the list's energies can be several meV off.", "Spins are opposed in 2/3 of the Fe–Fe pairs at 5.27 Å and in 2/3 at 5.42 Å. The spins form alternating (012) layers, 3.8 Å apart.", "This is the lowest state found from nine collinear starts. The list's distances and energies, per Fe, are from rougher runs with fewer k-points, on the structure relaxed from parallel spins. With the full k-points, and relaxed only where that promised a gain, this state lies 8.2 meV per Fe below parallel spins. Relaxing this order promised next to no gain, so its structure is the one to which the parallel start relaxed. The list leaves out the state without moments, which lies at +2778."]}}